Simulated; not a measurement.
{"fragment": "MoF5", "formula": "MoF5", "covered_by": "Si*, 21 in the cell, or 16.9 a nm²", "face": "tetragonal MoSi₂(112)", "about": "Part of a network of reactions for the thermal atomic layer deposition of MoSi2 on itself. The slab was cut from the crystal at rev-vdW-DF2's lattice (a = 3.215, c = 7.867 Å), and is 8.3 Å thick, with its lowest 57% of atoms held and Si outermost. In rev-vdW-DF2 it had the lowest surface energy of 19 endings of 9 low-index faces that aren't polar, each in its smallest cell, at chemical potentials midway between those of the film's equilibria with its two neighbouring solids. In rev-vdW-DF2's tests of this slab with Cl, CO and an adatom, a finer k-mesh than the energies' moved an energy of adsorption by up to 0.02 eV (1.8%), a wider cell (where the site was the same) by 0.03 eV (2.3%), and more held layers by 0.09 eV (7.4%), where the percentages are of those energies' mean size. Its outer atoms shift off their symmetric places, in patterns that lie within 0.02 eV a cell of one another. The film is taken to be this form of the crystal, though it may grow in another, or be amorphous.", "method": "Plane-wave PAW DFT in our DFT code. rev-vdW-DF2 made the structures and vibrations, from starts that learned potentials proposed, and r²SCAN+rVV10, optB88-vdW and RPBE are single points on those structures. optB88-vdW is close kin to rev-vdW-DF2, so their agreement shows little. RPBE has no dispersion, so it binds large fragments too weakly, to the slab and to each other. A star marks what is adsorbed. Energies are electronic, with no zero-point energy unless they say so. PET-MAD ran with D3 dispersion. The slab is Mo24Si60, with its lowest 48 atoms held, in a cell of 1.24 nm² by 27.5 Å, with a dipole correction. Its k-mesh is 2×2 shifted for structures and 3×3 for energies, which are extrapolated from a Gaussian smearing of 0.2 eV. Each energy had a search for lower electronic states. rev-vdW-DF2's also tested for a magnet, and the other methods have spin only where it found one. In a bond or a structure the slab's atoms are marked (s) and the layer's (l), and z is from the slab's highest atom under the layer alone. Atoms count as bonded within 1.22 times the sum of their covalent radii plus 0.1 Å, and hollows of different stacking aren't told apart. Wavenumbers are with the slab held still, so by the reduced mass the stretch of a bond to one of its atoms is too low, by up to about half where that atom is much the lighter. The layer is held still too, so the stretch of a heavy atom's bond to one of its light atoms can be several times too low. The layer serves as the surface. Its atoms stay near their places in the lowest arrangement found in which all touch the slab, and none of the slab's moves by over about 1.8 Å. Each energy is taken against that layer alone. Whatever the equation names is added to the whole layer. Whether such a layer would form, or last at a process's temperature, isn't tested here.", "the_layer_alone_in_rev-vdW-DF2": {"copies_by_their_bonds": {"Si to 1 Si": 10, "Si to 1 Mo and 2 Si": 5, "Si to 1 Mo and 3 Si": 2, "no bond to the slab": 2, "Si to 1 Mo and 1 Si": 1, "Si to 1 Mo and 4 Si": 1}, "contacts_of_bonding_length_between_copies": {"Si–Si": 33}, "it_rebuilds_the_face": "It moves atoms of the slab by up to about 1.6 Å."}, "known_errors": ["Against 9 binding energies of H, O and small molecules on Ru, Rh and Ir, derived from measurements, the mean absolute error was 0.33 eV (29% of the mean size) in rev-vdW-DF2, 0.49 (43%) in r²SCAN+rVV10, 0.33 (29%) in optB88-vdW and 0.29 (25%) in RPBE. In rev-vdW-DF2, all of them were too strong. RPBE's error is mostly that of NH₃ and two alkanes, which it binds too weakly or not at all. In rev-vdW-DF2, 7 differences between them of over 0.2 eV (0.61 on average) were 25% off, and 100% had the right sign. So rev-vdW-DF2 missed our pass mark (0.2 eV and 25%, with differences under 50% off and 85% right in sign). Trends between faces are barely tested. No measured case had a halogen, a precursor or a large ligand, or was on Mo or a compound.", "In all 26 whole reactions that were checked against tabulated enthalpies (of metal halides, carbonyls and RuO₄), all four methods put the way from the gaseous precursor to the film too far uphill, by a mean 1.6 to 1.9 eV a molecule (47% to 57% of the mean size). Their spread doesn't show this error, and how it's shared among the steps is unknown.", "That check is of clean faces. Among spectators only two values were checked, water's binding among O on Ru and CO's barrier to burning among O on Rh (with 0.44 of a layer, against the measured 0.5), and the mean absolute error was 0.18 eV (20% of the mean size) in rev-vdW-DF2, 0.33 (37%) in r²SCAN+rVV10, 0.18 (21%) in optB88-vdW and 0.27 (30%) in RPBE. These are too few for a pass.", "A lower arrangement may exist. A fragment that is no step's reactant has seldom had such a start.", "Of 161 random states and tops on covered faces, a search twice as long from another seed found one lower by over 0.1 eV for 29 (18%), by 1.12 eV at most, and only a higher one for 25. It found one for 1 of the 2 that had none.", "In 14 random cases with no spin in the narrower cells, VASP's r²SCAN+rVV10 gave the saddles' heights over their two ends within 0.008 eV of this program's on average (1.0% of their mean size), and 0.04 eV at worst."], "search": "The learned potential PET-MAD relaxed 112 starts, and then 96 changes to the lowest. The starts brought the free molecule down onto the layer, and as that could bond its centre to the surface, 72 more were docked. Another learned potential relaxed the lowest again, with more starts. DFT relaxed 5 of the proposed structures.", "reaction": "MoF5(g) → MoF5*", "its_energy_eV": {"covered": {"rev-vdW-DF2": -1.9, "r²SCAN+rVV10": -2.06, "optB88-vdW": -2.05, "RPBE": -0.94, "range": "1.12 eV, 64% of their mean size (0.16 eV without RPBE)", "signs": "agree"}, "clean": {"rev-vdW-DF2": -2.75, "r²SCAN+rVV10": -3.41, "optB88-vdW": -2.87, "RPBE": -1.73}}, "rise_from_the_clean_face_eV": {"rev-vdW-DF2": 0.85, "r²SCAN+rVV10": 1.35, "optB88-vdW": 0.82, "RPBE": 0.8, "range": "0.55 eV, 58% of their mean size (0.53 eV without RPBE)", "signs": "agree"}, "in_rev-vdW-DF2": {"bonded": "Mo to 2 Si; F to 1 Si", "bonded_on_the_clean_face": "Mo to 1 Mo and 2 Si; F to 1 Si (×3)", "bonds_to_the_slab_Å": {"Mo1–Si(l)": [2.53, 2.63], "F3–Si(l)": [1.69]}, "own_bonds_Å": {"Mo1–F2": 1.91, "Mo1–F3": 2.48, "Mo1–F4": 1.88, "Mo1–F5": 1.9, "Mo1–F6": 1.88}, "bader_charge_e": -1.14, "bader_charges_e": {"Mo1": 2.13, "F2": -0.59, "F3": -0.83, "F4": -0.61, "F5": -0.63, "F6": -0.6}, "work_function_eV": {"the_layer_alone": 4.62, "with_it": 5.54}, "moment_of_the_cell_μB": 0.63, "structure_Å": "Mo1 0.00 0.00 4.22; F2 0.69 0.00 6.00; F3 -2.38 0.32 4.85; F4 -0.29 1.85 4.19; F5 1.83 -0.10 3.70; F6 -0.66 -1.73 4.55; Si(l) -2.41 0.18 3.17; Si(l) -0.37 -0.56 1.78"}, "doubts": ["Some of these results are doubtful; see the notes after them."], "notes_on_the_results": {"doubts": ["MoF5* moves distant atoms of the slab or the layer by up to 0.58 Å, so its energy may include a change of the face itself.", "In rev-vdW-DF2 3 of 5 starts of MoF5* didn't stay as they were. The lowest of those became MoF4* + F*, 0.78 eV below the given state, which may be short-lived.", "In MoF5* one Mo–F bond is 2.48 Å, against another's 1.88, so that ligand has nearly left."]}, "run_times": ["a search for a fragment's layers with the learned potential PET-MAD (113 atoms): 2,237 s on 16 vCPUs (AMD EPYC).", "anneals by molecular dynamics, and relaxations with a learned potential, and not DFT (105 atoms): 147 s on one shared H100.", "relaxations with a learned potential, and not DFT, 2 runs (105 to 111 atoms): 1 to 34 s each on one shared H100.", "rev-vdW-DF2 relaxation of a slab in our DFT code, 10 runs (105 to 111 atoms): 74 to 738 s each on 16 vCPUs (AMD EPYC, Intel Xeon).", "rev-vdW-DF2 single point on a slab in our DFT code, with a search for lower electronic states, 5 runs (105 atoms): 18 to 303 s each on 16 vCPUs (AMD EPYC, Intel Xeon).", "a search for a fragment's poses with the learned potential PET-MAD (111 atoms): 1,386 s on 16 vCPUs (Intel Xeon).", "r²SCAN+rVV10 single point on a slab in our DFT code, with a search for lower electronic states, 2 runs (105 atoms): 304 to 738 s each on 16 vCPUs (Intel Xeon).", "optB88-vdW single point on a slab in our DFT code, with a search for lower electronic states, 2 runs (105 atoms): 37 to 40 s each on 16 vCPUs (AMD EPYC).", "RPBE single point on a slab in our DFT code, with a search for lower electronic states, 2 runs (105 atoms): 39 to 45 s each on 16 vCPUs (AMD EPYC, Intel Xeon).", "rev-vdW-DF2 single point on a slab in our DFT code, with a search for lower electronic states (111 atoms): 174 s on 32 vCPUs (AMD EPYC).", "rev-vdW-DF2 force constants of an adsorbate by finite differences in our DFT code (111 atoms): 1,757 s on 16 vCPUs (Intel Xeon).", "r²SCAN+rVV10 single point on a slab in our DFT code, with a search for lower electronic states (111 atoms): 741 s on 32 vCPUs (Intel Xeon).", "optB88-vdW single point on a slab in our DFT code, with a search for lower electronic states (111 atoms): 237 s on 32 vCPUs (Intel Xeon).", "RPBE single point on a slab in our DFT code, with a search for lower electronic states (111 atoms): 594 s on 32 vCPUs (Intel Xeon)."]}